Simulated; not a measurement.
{"formula": "BiSc3S6", "space_group": "P2_1/m", "property": "lattice thermal conductivity", "of": {"temperature_K": 300}, "method": {"name": "the phonons' Boltzmann equation with three-phonon, four-phonon and isotope scattering, and wave-like tunnelling between branches, on forces from r²SCAN", "program": "The DFT code, phono3py 4.13 and FourPhonon 1.3, with our own scripts for the force constants", "known_error": "In our test of r²SCAN near 300 K on 44 crystals that are bonded in three dimensions, it lay typically 13% above single crystals' measured values and 50% above polycrystals', and one in ten was off by a factor of 2."}, "notes": ["The crystal is taken as perfectly ordered, and any mixing of its elements on one kind of site, as in a solid solution, would usually lower the conductivity, and greatly if their masses differ widely.", "The conductivity is a mean over directions, for the perfect lattice as it is at 0 K, whether or not that survives to this temperature.", "The force constants were fitted to the forces in 70 randomly displaced supercells, with Born charges found by perturbation theory with r²SCAN.", "The strongest bonds set the cubic forces' share, which says little of a loosely held atom.", "The carriers' medians are weighted by the heat that each mode carries, and that of the free path needn't be the product of the other two. These medians follow whichever modes still carry the heat, so more scattering can raise them.", "The carriers' speed along a direction is only its part that way, and the figures that name no direction are of the mean.", "Branches are counted from the lowest at each wavevector.", "The phonons' mesh has 325 wavevectors, and a listed mode's share of the heat is that of all its equivalent wavevectors together. The modes nearest Γ also stand for the longer waves that the mesh misses, so their shares, and those of the lowest frequencies, depend on the mesh.", "Tunnelling between branches is in the conductivity, and is left out of the shares of the heat and of the medians.", "The grains' walls are taken to scatter every phonon. The values by axis within one grain have the bulk crystal's tunnelling.", "Wavevectors q are in the reciprocal axes of the conventional cell.", "The vibrations are calculated without spin–orbit coupling, which can shift them with such heavy atoms.", "The remaining notes are on the crystal's structure and ground state.", "Without spin–orbit coupling, the gap in r²SCAN of a compound of Pb, Bi or Po can be far wider than the real one, as it is in PbTe and Bi₂Te₃.", "With spin–orbit coupling a gap in r²SCAN is usually too narrow, so it needn't be nearer the real one than the gap without."], "structure": {"cell": {"a": 10.748, "b": 3.813, "c": 10.882, "beta": 109.63}, "sites": [["Bi", "2e", 0.0355, 0.25, 0.1917], ["Sc", "2e", 0.1607, 0.25, 0.5858], ["Sc", "2e", 0.4416, 0.25, 0.337], ["Sc", "2e", 0.6693, 0.25, 0.9953], ["S", "2e", 0.1223, 0.25, 0.97], ["S", "2e", 0.3911, 0.25, 0.5576], ["S", "2e", 0.4801, 0.25, 0.1144], ["S", "2e", 0.7215, 0.25, 0.7715], ["S", "2e", 0.7976, 0.25, 0.247], ["S", "2e", 0.9197, 0.25, 0.5837]], "relaxed_in": "r²SCAN", "starting_structure": "a calculated one from the Alexandria database"}, "values": {"conductivity_W_per_m_K": 1.6, "conductivity_by_axis_W_per_m_K": {"a": 0.98, "b": 2.5, "c": 1.4}, "isotopically_pure_conductivity_W_per_m_K": 1.6, "conductivity_in_100_nm_grains_W_per_m_K": 1.4, "conductivity_by_axis_within_one_100_nm_grain_W_per_m_K": {"a": 0.84, "b": 2.2, "c": 1.2}, "frequency_below_which_heat_is_carried_in_100_nm_grains_cm-1": {"50%": 91, "90%": 234}, "percent_of_heat_by_the_lowest_three_branches_in_100_nm_grains": 24, "lattice_thermal_diffusivity_mm2_per_s": 0.89, "isochoric_heat_capacity_MJ_per_m3_K": 1.8, "heat_carriers": {"median_free_path_nm": 5.3, "median_speed_km_per_s": 1.9, "median_lifetime_ps": 2.8, "percent_of_heat_capacity_that_carries_half_the_heat": 3.4}, "heat_carriers_along_the_best_direction": {"median_speed_km_per_s": 1.6, "median_lifetime_ps": 2.4, "percent_of_heat_capacity_that_carries_half_the_heat": 3.6}, "heat_carriers_along_the_worst_direction": {"median_speed_km_per_s": 1.3, "median_lifetime_ps": 8.6, "percent_of_heat_capacity_that_carries_half_the_heat": 0.26}, "frequency_below_which_heat_is_carried_cm-1": {"50%": 80, "90%": 212}, "percent_of_heat_by_frequency_cm-1": {"0 to 50": 38, "50 to 100": 26, "100 to 150": 21, "150 to 200": 5, "200 to 250": 3, "250 to 300": 3, "over 300": 4}, "percent_of_heat_by_branch": {"1": 9, "2": 14, "3": 7, "4": 10, "5": 5, "6": 3, "7 to 60": 52}, "modes_that_carry_the_most_heat": [{"branch": 4, "at": "q = (0, 0, 1/5)", "equivalent_wavevectors": 2, "frequency_cm-1": 35, "speed_km_per_s": 4.5, "lifetime_ps": 15, "percent_of_heat": 2.6}, {"branch": 2, "at": "q = (1/5, 1/13, 0)", "equivalent_wavevectors": 4, "frequency_cm-1": 29, "speed_km_per_s": 2.6, "lifetime_ps": 23, "percent_of_heat": 2.6}, {"branch": 4, "at": "q = (1/5, 0, 0)", "equivalent_wavevectors": 2, "frequency_cm-1": 33, "speed_km_per_s": 4.2, "lifetime_ps": 16, "percent_of_heat": 2.5}, {"branch": 2, "at": "q = (0, 0, 1/5)", "equivalent_wavevectors": 2, "frequency_cm-1": 19, "speed_km_per_s": 2.8, "lifetime_ps": 29, "percent_of_heat": 2.1}, {"branch": 3, "at": "q = (0, 1/13, 0)", "equivalent_wavevectors": 2, "frequency_cm-1": 34, "speed_km_per_s": 4.2, "lifetime_ps": 12, "percent_of_heat": 2.0}, {"branch": 2, "at": "q = (0, 1/13, 0)", "equivalent_wavevectors": 2, "frequency_cm-1": 21, "speed_km_per_s": 2.8, "lifetime_ps": 27, "percent_of_heat": 2.0}, {"branch": 1, "at": "q = (0, 1/13, 1/5)", "equivalent_wavevectors": 4, "frequency_cm-1": 23, "speed_km_per_s": 2.5, "lifetime_ps": 21, "percent_of_heat": 2.0}, {"branch": 2, "at": "q = (1/5, 0, 0)", "equivalent_wavevectors": 2, "frequency_cm-1": 18, "speed_km_per_s": 2.6, "lifetime_ps": 26, "percent_of_heat": 1.5}], "heat_capacity_weighted_anharmonic_linewidth_percent_of_frequency": 3.1, "cubic_forces_at_classical_thermal_displacements_percent_of_harmonic": 17, "four_phonon_percent_of_heat_carrying_phonons_scattering": 10, "tunnelling_percent_of_conductivity": 24}, "ground_state": {"method": "r²SCAN", "program": "dft", "energy_above_hull_meV_per_atom": 47, "magnetic_order": "none"}, "notes_on_the_results": {"notes": ["The conductivity would be 9% higher without four-phonon scattering, and 1% lower in the relaxation-time approximation.", "Our own correction for the longest sound waves, which phono3py's mesh samples poorly, gives 8% of the conductivity.", "Tunnelling isn't calculated again for the mean values without four-phonon scattering, with one isotope of each element and in grains, but is held at 0.39 W/(m K).", "By the fitted force constants, the lowest optical mode at Γ is 32 cm⁻¹, moving the atoms mostly along b, with 98% of its kinetic energy on Bi; and the lowest mode of the waves that double the cell, at q = (1/2, 0, 0), is 21 cm⁻¹, moving the atoms mostly along b, with 85% of its kinetic energy on Bi. Under 40 cm⁻¹ the fit can be off by tens of cm⁻¹, and can hide a weak instability.", "A separate calculation of its harmonic spectrum, by frozen waves, found no imaginary mode at its own wavevectors."]}, "run_times": {"this_property": ["Drawing of randomly displaced supercells: 2 s on 4 vCPUs (AMD EPYC).", "r²SCAN single point, 74 runs: from 11 s (60 atoms, 5 k-points) to 1.8 min (100 atoms, 18 k-points) on 16 vCPUs (AMD EPYC), summing to 35 min.", "r²SCAN DFPT permittivity and Born charges with their ground state (20 atoms, 40 k-points, further k-points of its own for the field's response): 67 s on 4 vCPUs (AMD EPYC 9R45).", "phono3py and FourPhonon, phonon Boltzmann transport with three-phonon scattering and randomly sampled four-phonon processes, after a fit of force constants to given forces (20 atoms, 325 three-phonon q-points): 6.2 min on 16 vCPUs (Intel Xeon).", "Together these used 11 vCPU-hours."]}}